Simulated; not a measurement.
{"formula": "AgSbF6", "space_group": "Ia-3", "property": "point defect", "of": {"defect": "interstitial Sb"}, "method": {"name": "HSE06 supercell at one k-point, with the atoms held where r²SCAN left them after a search in PBEsol, and corrected for its size", "program": "VASP 6.6.1, with our DFT code for the band gap and the permittivities, and pydefect 0.10.1 for the correction"}, "notes": ["Only its likeliest places were calculated, so a lower one may have been missed. Only the nearest neighbours are listed, so longer bonds may be left out.", "The remaining notes are on the crystal's structure and ground state.", "r²SCAN puts Cu's and Ag's filled d levels too high, so such a compound's gap is typically 1 to 2 eV too narrow, and can close.", "With spin–orbit coupling a gap in r²SCAN is usually too narrow, so it needn't be nearer the real one than the gap without."], "caution": "Some of these results are doubtful; see the notes after them.", "structure": {"cell": {"a": 9.72}, "sites": [["Ag", "8a", 0, 0, 0], ["Sb", "8b", 0.25, 0.25, 0.25], ["F", "48e", 0.1039, 0.1361, 0.3118]], "relaxed_in": "r²SCAN", "starting_structure": "a measured one from the Crystallography Open Database"}, "values": {"host_band_gap_eV": 3.73, "stable_charges": null, "transition_levels": [{"charges": "+3/+1", "above_valence_band_eV": 0.7, "below_conduction_band_eV": 3.04}, {"charges": "+1/0", "above_valence_band_eV": null, "below_conduction_band_eV": null}]}, "ground_state": {"method": "r²SCAN", "program": "our DFT code", "energy_above_hull_meV_per_atom": 0, "magnetic_order": "none"}, "notes_on_the_results": {"notes": ["Charges from +3 to +1 were calculated, in a supercell of 64 atoms whose images lie 9.7 Å apart. There, at one mean-value k-point, away from Γ, VASP relaxed twelve defect structures with PBEsol, and then, with r²SCAN, the best at each charge that the defect held. A relaxation stops, often at its first step in the second functional, once it is predicted to gain under 4 meV more in the first or 8 meV in the second, and that gain is counted. One that runs out of steps may have up to 50 meV left. The size correction (after Kumagai and Oba) uses a static permittivity taken as 10.2. In our DFT code's perturbation theory with r²SCAN a polar vibration is too near zero in frequency to fix the permittivity, and that vibration is taken as real and very soft.", "VASP then ran HSE06 on three of the defect's structures and on the perfect cell, with the atoms held. Those are the states that were stable in r²SCAN or might become so, and the hybrid hasn't tested any other charge. The valence-band top is the perfect cell's highest level, moved by r²SCAN's step from its k-point to the true top, and the gap of 3.7 eV is HSE06's by our DFT code. These values leave out spin–orbit coupling, which narrows the ground state's gap by 0.15 eV.", "The study in r²SCAN has these doubts. No charge more negative than +1 was calculated. The defect may rearrange again to take more carriers, so which of those are stable isn't known. The hybrid ran only on its structures, so a level beside a charge of 0 isn't settled here either.", "As the Fermi level rises through the gap, the defect's charge seems to go from +3 to +1, then 0. (+3/+1) lies 0.70 eV above the valence-band top and 3.04 eV below the conduction-band bottom. It takes more than one electron at once (negative U), and there the charge +2 lies 0.61 eV higher. (+1/0) isn't settled: at a charge of 0, its electron might trap itself in so polar a crystal, and no distortion that would trap it was calculated. It isn't known whether the defect can turn negative.", "Counting from the valence-band top, the study from r²SCAN's energies, in the same gap, has (+3/+1) at 0.82 eV; (+1/0) not settled. Not all of that study's levels are settled.", "At a charge of +3, it has 6 F at 2.20 to 2.28 Å, and one Ag atom has moved 1.4 Å away from it. At a charge of +1, it has 3 F at 1.96 Å, and one Ag atom has moved 1.3 Å away from it.", "At a charge of +1, HSE06 leaves a force of 0.7 eV/Å, net of any in the perfect cell, on an atom, so that state might gain up to some tenths of an eV by relaxing.", "At a charge of +3 and +1 at least one starting structure didn't settle, or rearranged the whole cell, and is left out. The search stops at a charge of +3, though the defect has more electrons to lose. So a level may be missing where the Fermi level is low. Not every starting structure settled in the search for a distortion that traps an electron at a charge of +3, so a lower state at a charge of +2 may have been missed.", "In the study in r²SCAN, the last hole at a charge of +3 is bound hardly more deeply, if at all, than one that traps itself in the perfect crystal, which gains 0.94 eV with its self-interaction avoided. So it may belong or pass to the host, and that charge may not be stable. HSE06 often makes so wide a gap too narrow, by a few tenths of an eV or, in the widest, by over 2 eV, so levels may lie further from one edge or both than is given, and one just inside the true gap may be missed.", "The remaining notes are on the crystal's structure and ground state.", "Learned potentials relaxed some other structures of this formula and put them higher, and DFT didn't calculate them, so one may still be lower.", "The ground state's band edges weren't searched for again with spin–orbit coupling, so its gap with that may be too wide."], "on_the_method": {"known_error": "This sort of defect wasn't checked systematically, but donors' levels deeper than 0.1 eV were 0.3 eV from measured ones on average, and anion vacancies' 0.5 eV."}}, "run_times": {"this_property": ["Our DFT code, r²SCAN single point (32 atoms, 5×5×5 k-mesh): 13 s on 16 vCPUs (Intel Xeon).", "Our DFT code, HSE06 single point (32 atoms, 3×3×3 k-mesh): 46 s on 16 vCPUs (Intel Xeon).", "Our DFT code, r²SCAN single point with band energies (32 atoms, 4×4×4 k-mesh, bands at 4 k-points): 21 s on 4 vCPUs (Intel Xeon).", "Our DFT code, r²SCAN DFPT Γ-point phonons, permittivity and Born charges with their ground state (32 atoms, 32 k-points, further k-points of its own for the field's response): 2.2 min on 16 vCPUs (AMD EPYC).", "pydefect, finite-size charge corrections, 28 runs: 1 to 3 s each on 4 vCPUs, summing to 57 s.", "Its runs, timed or not, include those on the perfect crystal, and the semilocal search for the defect's structures."]}}